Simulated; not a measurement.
{"film": "amorphous In–Ga–Zn oxide (In:Ga:Zn = 3:1:1)", "defect": "a doubly ionised oxygen vacancy", "series": "Oxygen vacancies in whole cells of amorphous In–Ga–Zn oxides, from film to film", "method": "Plane-wave PAW DFT in our DFT code, at the one k-point (¼, ¼, ¼) and at the film's own fixed lattice. r²SCAN found the structures, with the middle of a smooth cutoff at 330 eV in the searches and then at 540 eV. HSE06, DD-PBE0 and HISS are single points at those structures, at 510 eV. DD-PBE0 has 1/ε∞ = 0.26 of exact exchange, by the film's calculated ε∞, and HISS is a double range-separated hybrid. An even number of electrons was relaxed without spin, and then tested for a lower magnetic state in r²SCAN, but not in the hybrids. \"HSE06, relaxed\" has each structure converged again in HSE06. The search alone was at the k-point (½, ½, ½). A site is named by the metals about its O in the perfect film. A vacancy's site is the O's place that is left over when all O are matched to those by the least movement. The vacancy was relaxed at every O, and again with each near O halfway into it. Further starts came from a learned potential, which relaxed nine hard shakes at every O, and annealed the 16 lowest sites for 16 ps at up to 900 K. The neutral vacancy was relaxed at every O and about the lowest ionised forms, with metals drawn together, but had no anneal of its own, which may raise the level. A neutral form counts only if it keeps its electrons, though one that gives them to the conduction band may lie lower. A minimum or a hop wasn't kept if its atoms that move over 0.5 Å (16 or more, for a neutral form) form a chain across the cell, and so join their own images. A glass can relax for good when it's disturbed. So at low or limiting minima the defect was undone and the film relaxed, and any gain of over 0.05 eV was added back there, and at each minimum that is nearer to that film than to the first. That test can miss a gain, so a low site may still owe some of its depth to one. It can also find a gain that a form hadn't taken, which puts that form too high. A vacancy's O was put back in its own place and in other holes, 24 of them for the lowest sites. A minimum's chain across the cell was counted from the first film. But once the search had ended, up to two refused minima of charge +2 were tested further, if they lay over 0.05 eV under the lowest and had no chain as counted from a film that had relaxed for good. Each was kept if it stayed that low after more tests for a gain, and also after allowing for its change against plain vacancies in a cell four times as large. A gain that those tests found was also added back at any kept minimum that is nearer to its film than to every earlier one. The table's energies are r²SCAN single points at 540 eV on the search's structures. An O's lowest minimum may also be one that the search for hops came upon, and the low sites were searched hardest. The cell's lowest were relaxed again at 540 eV. A linear fit of ours, of the hybrids' energies to interatomic distances, then picked any further minima of charge +2 that a hybrid might put under the lowest, and up to three of those were converged too. One was passed over if it lay in another relaxed film, or if its own or a neighbour's undoing showed a gain in r²SCAN, or by that fit one of over half its depth in a hybrid. No value is the fit's. A formation energy has the Fermi level at the same method's conduction edge, with the atoms at rest, counts O from ½O₂ and H from ½H₂, and has Kumagai and Oba's correction for a charge's images, as the mean over the cell's converged structures at that charge. The level is the Fermi level at which the lowest forms that were found at the two charges tie, wherever they lie in the cell. It's counted from that edge, so one in the gap is negative. Lengths, charges and harmonic wavenumbers are r²SCAN's. In, Ga and Zn count as bonded to O within 2.65, 2.35 and 2.5 Å, and to H within 2.45, 2.2 and 2.25. A bond to O is broken or made if it passes that by 0.15 Å on both sides.", "film's_making": "The film is modelled by 8 cubic, periodic and stoichiometric cells of 168 atoms, with no surface and no hydrogen of their own. A learned potential cooled each from a melt, at 10 K/ps from 1,900 to 700 K, at no pressure. r²SCAN relaxed the cells to zero pressure, though a cube keeps a shear stress of about 1 GPa, and aged them: it put a vacancy (neutral, and +2) or a proton at each O, or a hydride beside each metal atom, relaxed, undid that and relaxed again, and kept any form that was over 0.04 eV lower with no O–O or metal–metal bond. A wider search can still find lower ones. A sputtered or ALD film isn't made so, and its structure may differ.", "known_errors": "In six cells of different compositions, r²SCAN's search for the ionised vacancy went on with more starts at every O, about 65% more hops and a longer anneal at 1,000 K, which lowered the lowest site in two, by 0.05 and 0.15 eV (2 and 10% of the long-range barrier). None of those cells was of lowered density. A minimum that is nearer to several relaxed films than to the first takes the greatest of their gains, which may be too much. At the search's own sites every method takes r²SCAN's gain, which the lowest has in about a third of the cells. Some of a site's depth in a hybrid may be a gain of the film's that r²SCAN lacks. The remaining tests were of defects at single sites in such films. Forms in five compositions were relaxed again in cells eight times as large, in r²SCAN at the lower cutoff and with no new search. Some bare vacancies then gave their electrons to the band, and fell by 0.4 to 1.5 eV (30% of r²SCAN's gap or more), so the small cell can hold forms that a film wouldn't. They were all three neutral ones whose filled level lay within 0.3 eV of the conduction edge, three of 13 from there to 0.7, and seven of nine at +1 within 0.6, but none of 13 deeper forms. With electrons kept at the defect, 39 levels moved by 0.05 eV (root mean square; 4% of that gap), and 81 formation energies by 0.06, but 20 others, in which more than five atoms move over 0.5 Å, by 0.18 (15%). At the same structures, 16 r²SCAN levels differed in VASP by 0.04 eV, and 40 formation energies by 0.07 (root mean squares; 3 and 5% of the gap). From each method's conduction edge, 29 levels lay on average 0.57 eV higher in r²SCAN than in the RPA with G₀W₀'s edge, and 0.40 higher in HSE06 (19 and 14% of G₀W₀'s gap). DD-PBE0's and HISS's differed from the RPA's by 2 and 5% of it (root mean squares), though their gaps are 17% wider.", "lab_check": "We found no measured thermodynamic level or formation energy of this defect in an amorphous film, so those and their trends with composition are unchecked. In crystalline ZnO, each method makes the vacancy deep, with no stable +1 charge, as is observed. Its filled level's depth there was 32% (1.0 eV) less than its absorption peak's energy in HSE06, which misses our bar of 0.8 eV, and 9 to 11% less in DD-PBE0 and HISS. With no bar set, 53 neutral vacancies' filled levels in amorphous InGaZnO₄ were compared with the mean optical depths of states in two sorts of transistor, which were put down to vacancies only by comparison with DFT. On average HSE06's were 17 and 31% too shallow, DD-PBE0's 36 and 13% too deep, and HISS's within 15%. HSE06's gap of amorphous InGaZnO₄ is 21% under measured ones, and DD-PBE0's and HISS's are 8 to 9% over.", "cell": {"name": "cell 6", "atoms": "In42 Ga14 Zn14 O98", "side_Å": 13.04, "film's_density_g/cm³": 6.27, "defects_per_cm³": "5e+20"}, "table_in_r²SCAN": {"columns": "the O that was taken out and its metals; after a plain relaxation, the O whose place is vacant, the furthest move of an atom in Å and the energy; and the energy of the lowest minimum that was found with the first O's place vacant. Energies are in eV, over the table's lowest.", "rows": ["70 In3Ga 70 0.7 0.94 0.54", "71 In2GaZn 71 1.0 0.00 0.00", "72 In2Ga 72 0.6 2.75 2.75", "73 InGaZn 73 0.8 1.67 1.30", "74 In3Zn 74 0.9 1.39 1.39", "75 In2Zn2 75 0.9 1.80 1.80", "76 In3Ga 76 1.4 0.99 0.58", "77 In2Zn2 77 1.5 1.24 1.24", "78 In3 78 1.0 2.33 2.33", "79 InGa2 79 0.9 3.59 3.19", "80 In2Ga 80 0.8 3.50 3.50", "81 In2Ga 81 0.6 2.10 2.10", "82 InGaZn 82 2.0 1.26 1.26", "83 In2GaZn 83 0.6 1.44 1.44", "84 In4 84 1.1 1.84 1.64", "85 In3Zn 85 1.4 1.53 1.32", "86 In2Zn2 86 0.7 0.93 0.64", "87 In3Ga 87 0.9 1.68 1.68", "88 In2Ga 88 0.8 1.79 1.66", "89 In3Zn 89 0.6 2.64 2.64", "90 In3 90 1.0 1.67 1.67", "91 GaZn2 91 0.6 2.05 1.80", "92 InZn2 92 0.8 1.29 1.01", "93 In3Zn 93 0.5 2.04 1.65", "94 In2GaZn 94 0.8 1.97 1.88", "95 In3Zn 95 1.2 1.41 1.41", "96 In2Ga 96 1.0 1.84 1.84", "97 In2Ga 97 0.7 1.72 1.53", "98 In3Ga 98 0.7 3.13 3.13", "99 In3Ga 99 0.5 3.23 2.91", "100 In3 100 0.9 1.78 1.64", "101 InGa2 153 1.9 1.14 1.98", "102 In2Ga 102 1.1 1.21 0.92", "103 In2Zn 103 1.0 0.47 0.47", "104 InGa2 104 0.7 3.18 3.18", "105 In3 105 0.7 1.23 1.19", "106 In4 76 1.7 0.99 none", "107 In4 107 0.8 1.29 1.21", "108 In2Ga2 114 2.2 0.73 1.67", "109 In2Ga 114 2.7 0.71 1.41", "110 In2Ga 110 0.8 1.91 1.56", "111 In4 111 0.8 2.00 1.58", "112 In4 112 0.5 1.77 1.17", "113 InGa2 113 1.0 1.91 1.32", "114 In3Ga 114 0.6 0.71 0.71", "115 InGaZn 115 0.9 1.40 1.40", "116 InGaZn 116 0.8 1.53 1.53", "117 In2Zn 117 0.9 1.32 0.79", "118 In3Zn 118 1.2 1.24 1.24", "119 Ga2Zn 119 0.7 2.42 2.42", "120 In4 120 0.4 1.42 1.42", "121 In3Zn 71 2.2 0.64 1.50", "122 In3Zn 122 0.9 1.47 1.13", "123 In2Ga 123 1.4 1.45 1.44", "124 In3Zn 124 0.8 1.41 1.28", "125 InGaZn2 125 1.3 1.56 1.56", "126 In3Zn 86 1.5 1.52 1.59", "127 Ga2Zn 127 1.5 2.79 2.36", "128 In4 128 0.8 2.04 1.10", "129 In3 97 2.4 1.72 1.38", "130 InGaZn 130 1.2 3.33 3.33", "131 In3 131 0.9 1.02 0.78", "132 In3Ga 132 0.6 2.23 2.23", "133 InZn3 133 1.0 2.31 2.31", "134 In2Zn 134 1.0 1.27 1.20", "135 In3Ga 135 0.9 1.26 0.97", "136 In3Zn 136 0.7 1.85 1.66", "137 In4 137 1.0 2.30 1.98", "138 In2Ga 138 0.6 2.54 2.42", "139 In3Zn 139 0.9 1.22 1.22", "140 In4 140 1.9 2.02 2.02", "141 In3Zn 141 1.1 0.62 0.61", "142 InGa2 142 1.2 0.90 0.87", "143 InGaZn 143 1.4 1.53 1.53", "144 In2GaZn 144 0.8 2.75 2.39", "145 In3Zn 145 1.0 1.56 1.56", "146 In2GaZn 146 0.8 2.37 2.37", "147 In3 147 1.4 1.38 1.38", "148 In4 148 0.6 1.38 1.34", "149 InGa2 149 1.1 1.40 1.39", "150 In3Zn 150 0.8 0.62 0.30", "151 In2Zn2 151 0.6 1.59 1.59", "152 In2Zn2 150 2.4 0.62 1.30", "153 In2GaZn 153 0.7 1.00 1.00", "154 InGaZn 154 1.5 1.57 1.30", "155 In2GaZn 155 1.1 3.38 3.38", "156 In4 156 1.0 1.52 1.52", "157 In3Zn 157 0.8 1.10 0.77", "158 In2Ga 118 1.8 1.74 none", "159 In2Ga 159 0.8 2.04 1.87", "160 InGa2Zn 160 0.8 1.01 0.61", "161 In2Zn2 161 1.8 0.38 0.38", "162 In3 162 0.9 1.38 1.34", "163 In4 163 0.5 1.63 1.31", "164 In3 164 0.5 1.74 1.71", "165 In2Ga 165 1.4 1.12 1.09", "166 In3Ga 166 1.5 3.02 2.93", "167 In3Ga 167 0.8 2.35 2.35"], "after_a_plain_relaxation": {"mean_eV": 1.67, "standard_deviation_eV": 0.73, "mean_by_metals_eV": {"In2Zn": "1.02 at 3 sites", "In2Zn2": "1.09 at 6 sites", "In3Zn": "1.39 at 16 sites", "In3": "1.58 at 9 sites", "In4": "1.68 at 12 sites", "InGaZn": "1.76 at 7 sites", "In2GaZn": "1.84 at 7 sites", "In2Ga": "1.89 at 14 sites", "In3Ga": "1.95 at 10 sites", "InGa2": "2.02 at 6 sites"}}}, "cell's_gap_eV": {"r²SCAN": 1.22, "HSE06": 2.29, "DD-PBE0": 3.08, "HISS": 3.23, "HSE06, relaxed": 2.36}, "lowest_at_charge_+2": [{"site": "O 71 (In2GaZn)", "its_metals_in_the_perfect_film_(and_how_many_O_each_has)": "Ga at 1.86 Å (4 O), Zn at 2.06 Å (5 O), In at 2.34 Å (6 O), In at 2.48 Å (5 O)", "film's_change": {"furthest_move": "O by 1.04 Å", "move_over_0.5_Å": "4 O and 2 Ga", "bonds_broken": "1 In–O and 1 Ga–O", "bonds_made": "1 Ga–O"}, "atoms_within_3.5_Å_xyz": "O 0.65 0.77 1.39; Zn 0.61 -1.88 -1.11; O -1.03 -0.33 -2.22; In -1.49 -1.15 1.65; O -0.94 -2.40 0.04; In 2.11 1.71 0.33; O -2.83 -0.01 0.42; Ga -2.50 0.29 -1.36; O 1.73 -0.59 -2.21; O 0.93 2.50 -1.25; In 0.49 1.08 -2.86; O 0.39 -2.03 2.35; Zn -0.63 1.79 2.52; In 1.85 -0.50 2.61; O -2.14 2.11 -1.69", "formation_energy_eV": {"r²SCAN": 1.56, "HSE06": 1.57, "DD-PBE0": 2.27, "HISS": 2.42, "HSE06, relaxed": 1.65}}, {"site": "O 71 (In2GaZn)", "its_metals_in_the_perfect_film_(and_how_many_O_each_has)": "Ga at 1.86 Å (4 O), Zn at 2.06 Å (5 O), In at 2.34 Å (6 O), In at 2.48 Å (5 O)", "film's_change": {"furthest_move": "O by 1.06 Å", "move_over_0.5_Å": "10 O and 2 Ga", "bonds_broken": "2 In–O, 3 Ga–O and 1 Zn–O", "bonds_made": "2 In–O, 1 Ga–O and 1 Zn–O"}, "atoms_within_3.5_Å_xyz": "O 0.60 0.78 1.35; Zn 0.61 -1.86 -1.12; In -1.51 -1.11 1.63; O -1.06 -0.28 -2.26; O -0.96 -2.37 0.01; In 2.07 1.64 0.26; O -2.83 0.09 0.40; O 1.72 -0.58 -2.21; Ga -2.53 0.35 -1.39; O 0.91 2.50 -1.29; O 0.38 -2.03 2.31; In 0.48 1.09 -2.90; Zn -0.70 1.81 2.48; In 1.79 -0.45 2.60; O -1.33 0.21 3.22", "formation_energy_eV": {"r²SCAN": 1.71, "HSE06": 1.83, "DD-PBE0": 2.52, "HISS": 2.72, "HSE06, relaxed": 1.9}}, {"site": "O 71 (In2GaZn)", "its_metals_in_the_perfect_film_(and_how_many_O_each_has)": "Ga at 1.86 Å (4 O), Zn at 2.06 Å (5 O), In at 2.34 Å (6 O), In at 2.48 Å (5 O)", "film's_change": {"furthest_move": "O by 1.03 Å", "move_over_0.5_Å": "7 O and 2 Ga", "bonds_broken": "3 In–O, 2 Ga–O and 1 Zn–O", "bonds_made": "2 In–O, 1 Ga–O and 1 Zn–O"}, "atoms_within_3.5_Å_xyz": "O 0.62 0.81 1.37; Zn 0.56 -1.86 -1.12; O -1.04 -0.37 -2.24; In -1.55 -1.14 1.67; O -0.98 -2.40 0.05; In 2.07 1.69 0.27; O 1.71 -0.59 -2.21; O -2.86 0.03 0.39; Ga -2.52 0.28 -1.39; O 0.91 2.51 -1.29; O 0.36 -2.02 2.33; In 0.45 1.08 -2.88; Zn -0.65 1.85 2.50; In 1.79 -0.45 2.61; O -2.09 2.07 -1.81; O -1.35 0.25 3.19", "formation_energy_eV": {"r²SCAN": 1.84, "HSE06": 1.97, "DD-PBE0": 2.67, "HISS": 2.93, "HSE06, relaxed": 1.65}, "notes": ["Converging it again in HSE06 moved an atom by 0.8 Å, to the same structure as another site, so the two count once in relaxed HSE06."]}], "lowest_at_charge_0,_from_218_starts": [{"site": "O 134 (In2Zn)", "trapped_electrons": {"of_the_highest_filled_level": "In with 3 O has 18% (and gains 0.67 e), Zn with 3 O has 18% (and gains 0.42 e)", "closest_of_those_metals": "In–Zn at 2.56 Å, against 3.41 in the perfect film"}, "film's_change": {"furthest_move": "In by 0.69 Å", "move_over_0.5_Å": "2 In and 1 Zn", "bonds_broken": "1 In–O", "bonds_made": "1 In–O and 1 Zn–O"}, "atoms_within_3.5_Å_xyz": "In -0.96 -0.19 1.04; Zn 1.03 1.11 0.09; In 0.60 -1.71 -1.15; O -0.67 -2.21 0.44; O -1.04 -0.78 -2.44; O 0.46 2.57 -1.13; O 2.85 0.69 -0.57; O -3.05 -0.38 0.75; O 1.82 2.07 1.58; O -0.65 0.48 3.12; O 1.85 -0.67 -2.69; O 2.38 -2.51 -0.29", "formation_energy_eV": {"r²SCAN": 2.39, "HSE06": 2.29, "DD-PBE0": 2.33, "HISS": 2.82, "HSE06, relaxed": 2.29}}, {"site": "O 162 (In3)", "trapped_electrons": {"of_the_highest_filled_level": "In with 3 O has 25% (and gains 0.80 e), In with 4 O has 10% (and gains 0.29 e)", "closest_of_those_metals": "In–In at 2.77 Å, against 3.19 in the perfect film"}, "film's_change": {"furthest_move": "O by 0.50 Å"}, "atoms_within_3.5_Å_xyz": "In -0.53 -1.24 0.79; In -0.39 1.47 1.31; In 1.47 0.80 -1.54; O 0.98 2.08 -0.06; O -2.63 -1.16 0.53; O -2.30 1.95 0.50; O -0.39 -3.10 -0.13; O 1.89 -0.60 2.47; O -0.25 1.62 -2.83; O 3.21 -0.08 -0.64; In -3.33 0.40 -0.68; O 1.75 -0.76 -2.90", "formation_energy_eV": {"r²SCAN": 2.61, "HSE06": 2.38, "DD-PBE0": 2.41, "HISS": 2.8, "HSE06, relaxed": 2.38}}], "level_(+2/0)_from_the_conduction_edge_eV": {"r²SCAN": 0.41, "HSE06": 0.36, "DD-PBE0": 0.03, "HISS": 0.19, "HSE06, relaxed": 0.32}, "methods_agree_on_its_sign": true, "notes": ["The defect was undone at 33 minima of charge +2, and the film gained under 0.05 eV at each."], "run_times": ["rough r²SCAN relaxations of a search, in our DFT code, 119 runs (167 atoms): 111 to 2,585 s each on 4 vCPUs (AMD EPYC, Intel Xeon).", "relaxations with a learned potential, and not DFT, 2 runs (167 atoms): 93 to 95 s each on one shared H100.", "anneals by molecular dynamics, and relaxations with a learned potential, and not DFT, 2 runs (167 atoms): 228 to 239 s each on one shared H100.", "r²SCAN single points at the search's sites, with the search for lower states, in our DFT code, 7 runs (167 atoms): 1,107 to 5,912 s each on 8 vCPUs (AMD EPYC, Intel Xeon).", "r²SCAN relaxation and single point, in our DFT code, 7 runs (167 to 168 atoms): 179 to 411 s each on 8 vCPUs (AMD EPYC, Intel Xeon).", "single points in HSE06, DD-PBE0, HISS, with the search for lower states, in our DFT code, 14 runs (167 atoms): 40 to 102 s each on one H100.", "HSE06 relaxation and single point, in our DFT code, 2 runs (167 atoms): 39 s each on one H100.", "single points in HSE06, DD-PBE0, HISS, with the search for lower states, in our DFT code (168 atoms): 42 s on one H200.", "HSE06 relaxation and single point, in our DFT code (168 atoms): 29 s on one H200.", "rough r²SCAN relaxations of a search, in our DFT code (168 atoms): 49 s on 8 vCPUs (AMD EPYC).", "single points in r²SCAN, HSE06, DD-PBE0, HISS, with the search for lower states, in our DFT code (168 atoms): 120 s on one H200.", "single points in HSE06, with the search for lower states, in our DFT code (168 atoms): 41 s on one H200.", "single points in HSE06, DD-PBE0, HISS, with the search for lower states, in our DFT code, 12 runs (167 atoms): 618 to 3,444 s each on 16 vCPUs (AMD EPYC, Intel Xeon).", "HSE06 relaxation and single point, in our DFT code, 4 runs (167 atoms): 498 to 2,008 s each on 16 vCPUs (AMD EPYC, Intel Xeon).", "the whole cell's rough r²SCAN force constants, by finite differences, in our DFT code, 14 runs (167 atoms): 131 to 203 s each on one H100.", "the whole cell's rough r²SCAN force constants, by finite differences, in our DFT code, 10 runs (167 atoms): 6,734 to 13,841 s each on 4 vCPUs (AMD EPYC, Intel Xeon).", "r²SCAN saddle search and single point, in our DFT code, 20 runs (167 atoms): 197 to 967 s each on 8 vCPUs (AMD EPYC, Intel Xeon).", "HSE06 saddle search and single point, in our DFT code, 6 runs (167 atoms): 643 to 2,635 s each on 16 vCPUs (AMD EPYC, Intel Xeon).", "HSE06 saddle search and single point, in our DFT code, 13 runs (167 atoms): 29 to 40 s each on one H100.", "the molecule O₂ in each method, in our DFT code (2 atoms): 46 s on one H200."]}